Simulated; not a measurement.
{"formula": "CsRbPdS2", "space_group": "Imm2", "property": "orbital make-up of the electronic states", "method": {"name": "r²SCAN+rVV10, with Löwdin's projections of the states", "program": "our DFT code", "known_error": "In our tests on 61 crystals, our DFT code and VASP agreed within 0.05 eV on a centre and 1 point on a share nine times in ten, but another choice of orbitals often changes a share by 10 to 60% of itself, and typically moves a centre by 0.1 eV, or by 0.3 for an early metal's d and 0.7 for a metal's p."}, "notes": ["Our DFT code projects the states on free atoms' orbitals, made orthogonal by Löwdin's method, and our own script averages over energy, so counts and shares are approximate.", "A shell's centre is the mean energy of the middle 80% of its filled states, over all its element's atoms, and its marks are the means around their 10% and 90% points. Its count includes its share of the bonds, so a formally empty shell has one too.", "Energies are from the valence-band top, and states are counted down to −12 eV, or −17 for Cs 5p, Rb 4p and S 3p. A shell may have gaps between its marks, so its centre is a mean and needn't be a level. Weight in a distant band can pull a mark far out, and the centre too.", "The shares of the highest filled and the lowest empty state are means over any states that are degenerate with them. Those within 0.3 eV can differ, since a flatter band nearby can outweigh that state.", "The rest of the states lies in shells that aren't named, such as most elements' outer s, or in no orbital, as between the atoms. Most metals' empty p shells aren't projected on, so their neighbours' counts and shares take in part of that weight.", "The empty d shell of Cs isn't projected on, so the other atoms' shares take in part of that weight.", "These states are calculated without spin–orbit coupling, which would split Cs 5p and Rb 4p.", "The remaining notes are on the crystal's structure and ground state.", "The gap in r²SCAN+rVV10 is typically 20 to 30% too narrow, by our tests."], "values": {"filled_shells": {"Cs 5p": {"electrons_per_atom": 5.9, "centre_eV": -8.66, "lower_mark_eV": -9.4, "upper_mark_eV": -7.9}, "Rb 4p": {"electrons_per_atom": 6.0, "centre_eV": -11.49, "lower_mark_eV": -12.0, "upper_mark_eV": -11.3}, "Pd 4d": {"electrons_per_atom": 9.0, "centre_eV": -2.49, "lower_mark_eV": -4.5, "upper_mark_eV": -0.8}, "S 3p": {"electrons_per_atom": 4.9, "centre_eV": -2.39, "lower_mark_eV": -4.6, "upper_mark_eV": -0.6}}, "shares_within_0.3_eV_of_the_valence_band_top_percent": {"S 3p": 58, "Pd 4d": 37, "the rest": 5}, "shares_within_0.3_eV_of_the_conduction_band_bottom_percent": {"S 3p": 48, "Pd 4d": 34, "the rest": 18}, "shares_of_the_highest_filled_state_percent": {"S 3p": 63, "Pd 4d": 33, "the rest": 4}, "shares_of_the_lowest_empty_state_percent": {"S 3p": 43, "Pd 4d": 35, "the rest": 22}}, "structure": {"cell": {"a": 3.671, "b": 7.409, "c": 10.054}, "sites": [["Cs", "2a", 0, 0, 0], ["Rb", "2a", 0, 0, 0.3803], ["Pd", "2b", 0, 0.5, 0.1885], ["S", "4d", 0, 0.2065, 0.6886]], "relaxed_in": "r²SCAN+rVV10", "starting_structure": "a calculated one from the Open Quantum Materials Database"}, "ground_state": {"method": "r²SCAN+rVV10", "program": "our DFT code", "energy_above_hull_meV_per_atom": 10, "magnetic_order": "none"}, "notes_on_the_results": {"notes": ["The highest energy at which Cs 5p holds most of the states is −7.83 eV, and the next band begins 2.80 eV above that. The highest energy at which Rb 4p holds most of the states is −11.18 eV, and the next band begins 1.50 eV above that."]}, "run_times": {"this_property": ["Our DFT code, r²SCAN+rVV10 single point with density of states (5 atoms, 8×8×8 k-mesh, 17×17×17 k-mesh for the density of states): 43 s on 16 vCPUs (Intel Xeon)."]}}